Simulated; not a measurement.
{"material": "amorphous Y₅₀Ti₂₆Al₂₄ oxide", "family": "amorphous high-κ oxides", "design": {"base": "Y", "second": "Al", "second_percent": 24, "third": "Ti", "third_percent": 26, "fourth": null, "fourth_percent": 0, "nitrogen": 0}, "nominal_atomic_percent": {"Al": 9.13, "O": 61.98, "Ti": 9.89, "Y": 19.01}, "method": "One cell of this glass, which learned potentials quenched from the melt and DFT then relaxed. One cell's values scatter about the glass's. Springs kept the hot anions from pairing. So fast a quench leaves more disorder than a real glass has, and the composition may really crystallise or unmix. VASP then calculated the cells in r²SCAN+rVV10 at one k-point, without spin. A cell counts as relaxed if no force is over 0.15 eV/Å. A learned potential proposes how the ions follow a strain or a field, and directions in which it slides are pinned. That can leave one cell's modulus a fifth too high. The moduli are Voigt's averages, an upper bound. Neighbours are counted within 1.32 times the cation's usual distance to its three nearest anions, and their means are over the cations. The mean bond length averages each kind of bond's median. The formation energy is from the elements' crystals and molecules, whose runs had their own cutoff and k-meshes, with no correction. The electrons' responses are plain r²SCAN's. The spectrum is of independent electrons on a finer mesh, with the empty bands raised by HSE06's shift. Tauc's line is fitted where α is 30,000 to 200,000 per cm, and no gap is given where it ends well below the cells' lowest transitions. The index is at 633 nm, from ε∞ in a finite field, with that spectrum's dispersion.", "check_against_measurements": {"summary": "Against measurements on dense films and bulk glasses of oxides and oxynitrides, this method's mean error, and its root-mean-square error in a change, were: density 1% low and 5% (45 cases); Young's modulus 18% low and 21% (29 cases); index 1% high and 3% (34 cases); dielectric constant κ 3% low and 37% (76 cases); Tauc gap 13% low and 23% (31 cases, and 1 with no value). Over amorphous materials of all sorts, they were 1% high and 2% for 50 bond lengths, and 1% high and 13% for 53 coordination numbers. No formation energy or thermal conductivity was compared.", "properties": {"density": {"bar": "met", "least_change_taken_as_resolved": "12%"}, "Young's modulus": {"bar": "missed, with an error in a change of 21% (23% among films), against a bar of 11% and 64% for predicting no change", "least_change_taken_as_resolved": "26%"}, "refractive index": {"bar": "missed, with an error in a change of 4.1% among films, against a bar of 3.5% and 19% for predicting no change", "least_change_taken_as_resolved": "7%"}, "dielectric constant κ": {"bar": "missed, with an error in a change of 37% (45% among films), against a bar of 15% and 90% for predicting no change", "least_change_taken_as_resolved": "57%"}, "Tauc gap": {"bar": "missed, with an error in a change of 23%, against a bar of 9% and 39% for predicting no change", "least_change_taken_as_resolved": "26%"}, "mean bond length": {"bar": "missed, with an error in a change of 2.7% among films, against a bar of 2% and 22% for predicting no change", "least_change_taken_as_resolved": "4%"}, "mean coordination number": {"bar": "missed, with an error in a change of 13% (15% among films), against a bar of 10% and 69% for predicting no change", "least_change_taken_as_resolved": "17%"}}}, "atoms_in_the_cell": {"Al": 9, "O": 62, "Ti": 10, "Y": 19}, "density_g_per_cm3": 4.418, "youngs_modulus_gpa": 111.79, "mean_coordination": 5.579, "mean_bond_length_angstrom": 2.121, "formation_energy_ev_per_atom": -3.579, "static_dielectric_constant": 15.327, "refractive_index": 1.99, "tauc_gap_ev": 4.879, "bulk_modulus_gpa": 100.359, "shear_modulus_gpa": 42.527, "electronic_dielectric_constant": 3.833, "hse06_gap_between_levels_at_gamma_ev": 4.743, "failures": [], "structure_from_the_learned_potential": {"cubic_cell_side_angstrom": 10.852, "positions_angstrom": {"Al": [[5.98, 0.569, 8.828], [1.499, 3.276, 0.688], [9.673, 7.902, 10.604], [2.926, 0.251, 8.289], [4.928, 9.63, 0.482], [9.431, 3.464, 10.494], [6.514, 4.814, 10.196], [0.623, 1.883, 8.963], [0.363, 8.971, 8.871]], "O": [[10.418, 7.307, 9.085], [2.326, 4.456, 7.213], [4.296, 1.159, 9.031], [5.3, 2.602, 6.318], [5.88, 8.866, 1.732], [1.531, 1.671, 1.62], [4.458, 8.29, 10.218], [4.557, 5.164, 5.574], [8.759, 0.575, 6.608], [7.466, 1.506, 8.977], [3.377, 5.891, 2.91], [7.955, 7.839, 10.673], [3.782, 10.852, 1.004], [8.569, 5.143, 2.758], [3.716, 9.609, 7.682], [3.349, 3.293, 0.772], [0.196, 9.622, 7.275], [8.903, 7.913, 6.423], [10.079, 9.539, 4.709], [5.332, 3.639, 2.921], [10.319, 9.566, 10.337], [9.812, 1.825, 9.708], [4.44, 0.213, 5.185], [1.446, 5.122, 0.736], [4.475, 6.819, 7.682], [5.296, 3.876, 9.302], [8.286, 8.294, 3.169], [7.784, 3.869, 0.125], [0.475, 1.267, 4.769], [3.007, 2.663, 4.445], [7.07, 9.912, 5.028], [9.836, 4.596, 9.247], [5.769, 5.904, 0.469], [7.038, 5.774, 8.799], [8.395, 0.791, 1.586], [10.425, 3.351, 1.092], [1.537, 0.448, 9.347], [6.17, 0.03, 7.195], [7.991, 3.208, 6.789], [0.03, 3.826, 3.853], [6.184, 10.258, 10.16], [2.95, 6.193, 9.662], [7.453, 5.623, 5.969], [10.021, 7.348, 1.356], [5.975, 1.14, 3.206], [5.618, 2.076, 0.543], [0.359, 7.315, 3.634], [1.797, 9.398, 5.083], [1.49, 3.153, 9.747], [8.213, 9.494, 8.594], [1.822, 7.152, 7.583], [0.011, 10.119, 2.215], [6.061, 6.33, 3.415], [6.441, 8.435, 7.005], [2.425, 1.297, 6.938], [1.918, 8.836, 9.659], [10.414, 5.316, 6.258], [2.19, 6.456, 5.159], [8.36, 2.362, 3.96], [4.732, 8.325, 4.976], [2.635, 8.342, 1.62], [10.744, 2.341, 7.413]], "Ti": [[10.142, 8.635, 2.974], [3.111, 5.965, 6.585], [0.494, 10.502, 5.594], [8.883, 1.987, 7.739], [8.106, 9.573, 6.842], [3.779, 1.773, 5.785], [4.993, 9.583, 6.255], [4.768, 5.127, 3.728], [4.403, 2.627, 10.296], [3.214, 7.774, 8.792]], "Y": [[3.932, 1.811, 2.403], [1.677, 10.179, 0.684], [8.867, 4.335, 4.771], [8.95, 5.98, 7.728], [5.94, 4.544, 7.162], [10.804, 5.427, 2.292], [0.332, 7.539, 5.88], [3.542, 6.459, 0.814], [6.938, 7.525, 5.007], [1.054, 3.303, 5.69], [6.865, 1.327, 5.351], [8.487, 0.038, 10.381], [7.097, 10.211, 2.812], [6.404, 7.972, 9.167], [10.447, 1.641, 2.778], [1.121, 5.266, 9.06], [2.879, 8.026, 3.732], [7.414, 6.789, 1.722], [7.194, 2.769, 2.084]]}}, "structure_relaxed_by_dft": {"cubic_cell_side_angstrom": 10.854, "positions_angstrom": {"Al": [[5.968, 0.575, 8.828], [1.499, 3.28, 0.682], [9.687, 7.917, 10.607], [2.916, 0.26, 8.281], [4.924, 9.634, 0.483], [9.426, 3.471, 10.504], [6.507, 4.813, 10.198], [0.603, 1.876, 8.966], [0.376, 9.003, 8.878]], "O": [[10.429, 7.326, 9.085], [2.342, 4.454, 7.217], [4.286, 1.158, 9.03], [5.295, 2.607, 6.299], [5.874, 8.868, 1.738], [1.539, 1.686, 1.626], [4.456, 8.294, 10.224], [4.565, 5.181, 5.559], [8.751, 0.566, 6.626], [7.453, 1.509, 8.975], [3.362, 5.889, 2.913], [7.965, 7.879, 10.69], [3.775, 0.0, 1.006], [8.607, 5.182, 2.786], [3.692, 9.612, 7.676], [3.348, 3.317, 0.77], [0.205, 9.611, 7.266], [8.916, 7.9, 6.415], [10.091, 9.52, 4.719], [5.322, 3.641, 2.9], [10.325, 9.582, 10.339], [9.8, 1.832, 9.718], [4.443, 0.197, 5.185], [1.448, 5.126, 0.724], [4.481, 6.815, 7.685], [5.29, 3.875, 9.304], [8.293, 8.295, 3.171], [7.781, 3.882, 0.138], [0.457, 1.263, 4.778], [3.001, 2.643, 4.427], [7.094, 9.915, 5.033], [9.842, 4.604, 9.258], [5.771, 5.915, 0.463], [7.044, 5.774, 8.808], [8.383, 0.793, 1.579], [10.432, 3.359, 1.091], [1.508, 0.423, 9.321], [6.145, 0.027, 7.196], [7.968, 3.19, 6.782], [0.038, 3.819, 3.86], [6.172, 10.26, 10.155], [2.968, 6.183, 9.66], [7.466, 5.621, 5.984], [10.047, 7.353, 1.353], [5.973, 1.138, 3.214], [5.606, 2.076, 0.53], [0.379, 7.327, 3.644], [1.823, 9.422, 5.069], [1.489, 3.138, 9.744], [8.216, 9.481, 8.592], [1.825, 7.14, 7.59], [10.844, 10.129, 2.218], [6.067, 6.327, 3.407], [6.449, 8.436, 7.004], [2.431, 1.312, 6.93], [1.921, 8.823, 9.675], [10.432, 5.317, 6.272], [2.187, 6.462, 5.169], [8.361, 2.366, 3.958], [4.734, 8.315, 4.988], [2.626, 8.346, 1.622], [10.734, 2.338, 7.417]], "Ti": [[10.146, 8.634, 2.975], [3.117, 5.969, 6.588], [0.499, 10.496, 5.589], [8.87, 1.984, 7.746], [8.121, 9.555, 6.832], [3.782, 1.759, 5.766], [4.984, 9.577, 6.273], [4.769, 5.131, 3.714], [4.382, 2.63, 10.293], [3.212, 7.77, 8.798]], "Y": [[3.924, 1.814, 2.398], [1.669, 10.175, 0.694], [8.882, 4.337, 4.778], [8.955, 5.987, 7.741], [5.937, 4.547, 7.159], [10.836, 5.444, 2.307], [0.334, 7.532, 5.892], [3.547, 6.456, 0.812], [6.939, 7.518, 5.01], [1.071, 3.291, 5.699], [6.869, 1.32, 5.357], [8.477, 0.031, 10.38], [7.104, 10.212, 2.81], [6.408, 7.976, 9.175], [10.451, 1.659, 2.785], [1.128, 5.272, 9.067], [2.884, 8.018, 3.733], [7.427, 6.785, 1.72], [7.184, 2.753, 2.084]]}}, "run_times": ["melt and quench on the learned potential PET-MAD-S 1.6 (with VASP's single points, to correct its pressure), 6 runs (100 atoms): 7,088 to 8,161 s each on 4 vCPUs (AMD EPYC).", "r²SCAN+rVV10 relaxation in VASP, 6 runs (100 atoms): 409 to 1,080 s each on 16 vCPUs (AMD EPYC).", "r²SCAN response to a field in VASP, 4 runs (100 atoms): 2,130 to 3,448 s each on 16 vCPUs (AMD EPYC).", "r²SCAN+rVV10 force constants in VASP, 4 runs (100 atoms): 585 to 1,401 s each on 16 vCPUs (AMD EPYC).", "r²SCAN+rVV10 elastic constants in VASP, 6 runs (100 atoms): 921 to 1,778 s each on 16 vCPUs (AMD EPYC).", "HSE06 levels in VASP, 4 runs (100 atoms): 233 to 417 s each on 16 vCPUs (AMD EPYC, Intel Xeon).", "r²SCAN optical spectrum in VASP, 4 runs (100 atoms): 675 to 1,312 s each on 16 vCPUs (AMD EPYC, Intel Xeon)."]}